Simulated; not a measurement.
{"formula": "Mn3S4", "space_group": "P-1", "property": "effective masses", "method": {"name": "r²SCAN without spin–orbit coupling or phonons, as the bare bands' conductivity masses, averaged over each edge's carriers at 300 K", "program": "The DFT code and BoltzTraP2 26.3.1", "known_error": "We have no test on magnets, whose masses depend strongly on the functional."}, "notes": ["A carrier's mass is the harmonic mean over directions.", "The distance to the next band is the least at one k-point, among the states within 0.1 eV of the edge.", "The moments are held in their order, which a real crystal may have lost at 300 K. Another order, even of nearly the same energy, can halve or double a heavy mass.", "The remaining notes are on the crystal's structure and ground state.", "r²SCAN can choose the wrong magnetic order, or give one to a crystal that really has none."], "caution": "Some of these results are doubtful; see the notes after them.", "structure": {"cell": {"a": 3.691, "b": 6.065, "c": 6.495, "alpha": 64.99, "beta": 76.34, "gamma": 83.9}, "sites": [["Mn", "1a", 0, 0, 0], ["Mn", "2i", 0.3117, 0.2893, 0.4636], ["S", "2i", 0.1131, 0.4489, 0.7448], ["S", "2i", 0.3915, 0.0335, 0.2641]], "relaxed_in": "r²SCAN", "starting_structure": "a calculated one from the Alexandria database"}, "values": {"electron_mass_mₑ": 0.59, "electron_masses_by_direction_mₑ": {"at 19° from [101]": 0.25, "at 6° from [1−10]": 1.2, "at 30° from [11−1]": 4.0}, "electron_density_of_states_mass_mₑ": 1.2, "effective_density_of_conduction_states_at_300_K_per_cm3": 3.1e+19, "distance_to_the_next_conduction_band_of_its_spin_eV": 0.6, "hole_mass_mₑ": 1.1, "hole_masses_by_direction_mₑ": {"at 18° from the normal to the ab plane": 0.61, "at 11° from [1−10]": 1.4, "at 26° from a": 3.5}, "hole_density_of_states_mass_mₑ": 2.2, "effective_density_of_valence_states_at_300_K_per_cm3": 8e+19, "distance_to_the_next_valence_band_of_its_spin_eV": 0.21}, "ground_state": {"method": "r²SCAN", "program": "dft", "energy_above_hull_meV_per_atom": 21, "magnetic_order": "antiferromagnetic"}, "notes_on_the_results": {"notes": ["The gap of these bands, 0.14 eV, is well under HSE06's, 0.77, but HSE06 can overstate the gaps of such compounds, so either may be the nearer.", "The real crystal may be a metal, without these band edges.", "The magnetic cell is twice as large as the crystal's primitive cell. That folds the bands, so the next band can be the same one, brought from another wavevector.", "The remaining notes are on the crystal's structure and ground state.", "The crystal's relaxation began in space group C2/m with 7 atoms in the primitive cell, and didn't keep that symmetry.", "Against the structure on which the magnetic orders were first compared, the lowest one's relaxation strains the crystal by up to 8.9% and shifts atoms by up to 0.16 Å.", "Calculated moments can open a gap as narrow as this crystal's in one that is really a metal, as r²SCAN's do in TaSe₂, though a real gap may also be wider."]}, "run_times": {"this_property": ["r²SCAN single point with band energies, 6 runs (14 atoms, 384 k-points, spin-polarised): from 30 s (bands at 106 k-points) to 49 s (bands at 320 k-points) on 16 vCPUs (AMD EPYC), summing to 3.9 min.", "BoltzTraP2, band interpolation and Boltzmann transport (14 atoms, 8 bands, 621 irreducible k-points): 10 s on 4 vCPUs (AMD EPYC).", "Together these used 63 vCPU-minutes."]}}